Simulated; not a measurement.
{"formula": "Sr2Au4InGa3", "space_group": "P-4m2", "property": "electric field gradients and quadrupole couplings", "method": {"name": "r²SCAN", "program": "dft", "known_error": "These runs use's own PAW data, which differ from the ground state's."}, "notes": ["The gradients are for atoms at rest. Vzz is the tensor's principal value of largest size. A coupling is the size of eQVzz/h, for the isotope's tabulated quadrupole moment Q (Stone, IAEA, INDC(NDS)-0833, 2021). A site's number counts its element's sites in the structure's order.", "Spin–orbit coupling is left out, which can move the gradients at and beside Au and In. In our tests it moved some heavy elements' by next to nothing, and Bi's in Bi₂Se₃ by over half."], "caution": "Some of these results are doubtful; see the notes after them.", "values": {"sites": {"Sr": {"Vzz_1e21_V_per_m2": 1.68, "asymmetry": 0.13, "isotope": "87Sr", "quadrupole_coupling_size_MHz": 12.4, "highest_NQR_line_MHz": 2.06}, "Au1": {"Vzz_1e21_V_per_m2": 7.1, "asymmetry": 0.0, "Vzz_axis": "along c", "isotope": "197Au", "quadrupole_coupling_size_MHz": 94.0, "highest_NQR_line_MHz": 47.0}, "Au2": {"Vzz_1e21_V_per_m2": 7.2, "asymmetry": 0.0, "Vzz_axis": "along c", "isotope": "197Au", "quadrupole_coupling_size_MHz": 95.2, "highest_NQR_line_MHz": 47.6}, "Au3": {"Vzz_1e21_V_per_m2": -4.44, "asymmetry": 0.23, "Vzz_axis": "along c (towards a neighbouring Ga)", "isotope": "197Au", "quadrupole_coupling_size_MHz": 58.7, "highest_NQR_line_MHz": 29.6}, "In": {"Vzz_1e21_V_per_m2": -6.68, "asymmetry": 0.0, "isotope": "115In", "quadrupole_coupling_size_MHz": 125, "highest_NQR_line_MHz": 20.8}, "Ga1": {"Vzz_1e21_V_per_m2": -2.86, "asymmetry": 0.0, "isotope": "69Ga", "quadrupole_coupling_size_MHz": 11.8, "highest_NQR_line_MHz": 5.91}, "Ga2": {"Vzz_1e21_V_per_m2": -1.23, "asymmetry": 0.08, "isotope": "69Ga", "quadrupole_coupling_size_MHz": 5.09, "highest_NQR_line_MHz": 2.55}}}, "structure": {"cell": {"a": 4.518, "c": 10.877}, "sites": [["Sr", "2g", 0, 0.5, 0.2421], ["Au", "1a", 0, 0, 0], ["Au", "1b", 0.5, 0.5, 0], ["Au", "2g", 0, 0.5, 0.6442], ["In", "1c", 0.5, 0.5, 0.5], ["Ga", "1d", 0, 0, 0.5], ["Ga", "2g", 0, 0.5, 0.8793]], "relaxed_in": "r²SCAN", "starting_structure": "a calculated one from the Alexandria database"}, "ground_state": {"method": "r²SCAN", "program": "dft", "energy_above_hull_meV_per_atom": 6, "magnetic_order": "none"}, "notes_on_the_results": {"notes": ["At Au3, a coarser mesh of k-points changes the gradient by 6%.", "By Löwdin's projections in the DFT code, Au1's d orbitals hold 9.60 electrons, and dxy + dx²−y² − (dxz + dyz)/2 − dz² is 0.00, with z along the axis of Vzz; Au2's d orbitals hold 9.60 electrons, and dxy + dx²−y² − (dxz + dyz)/2 − dz² is 0.00, with z along the axis of Vzz; Au3's d orbitals hold 9.60 electrons, and dxy + dx²−y² − (dxz + dyz)/2 − dz² is +0.01, with z along the axis of Vzz. These counts move charge from anions to cations, so they compare only between sites with like neighbours, and to about 0.03 electron. A positive imbalance makes Vzz more positive, but uneven p orbitals, which aren't counted, often outweigh it.", "The gradient at Au1, Au2 and Au3 is less sure than the known error says. Those of linear gold(I) were 11 to 38% too small, and those of square-planar gold(III) up to 1.9 mm/s off, most of all where the measured one is near zero.", "At Sr, In, Ga1 and Ga2, a coarser mesh of k-points may change the gradient by up to a quarter, or by 0.04 × 10²¹ V/m² where it is small."]}, "run_times": {"this_property": ["r²SCAN single point with electric field gradients (10 atoms, 1,690 k-points): 2.5 min on 4 vCPUs (Intel Xeon).", "r²SCAN single point with electric field gradients on a coarser k-mesh as a check (10 atoms, 784 k-points): 63 s on 4 vCPUs (Intel Xeon).", "r²SCAN single point (10 atoms, 384 k-points): 41 s on 4 vCPUs (AMD EPYC).", "Together these used 17 vCPU-minutes."]}}